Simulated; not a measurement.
{"formula": "NbI3BrCl", "space_group": "P-1", "property": "relaxed structure and formation energy", "method": {"name": "r²SCAN+rVV10", "program": "dft", "known_error": "On crystals of molecules or chains in our tests, it missed measured formation enthalpies by 0.07 eV per atom and volumes by 3% on average. Its competing phases and elements may have used any of our builds. Put on one zero, their energies agreed within 0.13 meV per atom in nine of ten, but about one magnetic run in fifty ended in another state."}, "notes": ["The values with spin–orbit coupling rest on a further run, with no atom moved. All the others leave it out.", "The hull is built from a list of measured and predicted phases of these elements, in the same method. Most of those were relaxed by a learned potential and then loosely by DFT, which in a few left the potential's cell as it was.", "In our tests the cohesive energies of 22 transition metals missed by 0.4 eV per atom on average, and a compound carries its elements' errors in proportion.", "The cohesive energy is relative to free atoms, and not to free molecules.", "A label such as I1 counts that element's sites, in the structure's order.", "The formation energy is relative to bcc Nb, solid I₂, solid Br₂ and Cl₂ molecules.", "Our list of phases has no other structure of this formula, so none was compared.", "With spin–orbit coupling a gap in r²SCAN+rVV10 is usually too narrow, so it needn't be nearer the real one than the gap without."], "caution": "Some of these results are doubtful; see the notes after them.", "structure": {"cell": {"a": 6.358, "b": 7.136, "c": 10.417, "alpha": 105.45, "beta": 92.58, "gamma": 111.87}, "sites": [["Nb", "2i", 0.0991, 0.2067, 0.2163], ["I", "2i", 0.1225, 0.8183, 0.5745], ["I", "2i", 0.2838, 0.1701, 0.959], ["I", "2i", 0.4823, 0.5485, 0.3283], ["Br", "2i", 0.0925, 0.5905, 0.8614], ["Cl", "2i", 0.2594, -0.0271, 0.2462]], "relaxed_in": "r²SCAN+rVV10", "before_relaxation": {"source": "a calculated one from the Open Quantum Materials Database", "space_group": "P-1", "cell": {"a": 6.999, "b": 7.599, "c": 10.67, "alpha": 108.22, "beta": 93.38, "gamma": 112.32}, "sites": [["Nb", "2i", 0.1062, 0.2191, 0.2207], ["I", "2i", 0.077, 0.816, 0.571], ["I", "2i", 0.2355, 0.1766, 0.9565], ["I", "2i", 0.4488, 0.5713, 0.3265], ["Br", "2i", 0.1138, 0.6212, 0.8495], ["Cl", "2i", 0.2878, 0.0252, 0.2453]]}}, "values": {"formation_energy_eV_per_atom": -0.827, "energy_above_hull_meV_per_atom": 7, "cohesive_energy_eV_per_atom": 3.15, "band_gap_eV": 1.24, "gap_is_direct": false, "least_direct_gap_eV": 1.31, "density_g_per_cm3": 4.69, "volume_Å3_per_atom": 34.77, "magnetic_order": "none", "formation_energy_with_spin_orbit_eV_per_atom": -0.821, "band_gap_with_spin_orbit_eV": 1.02, "least_direct_gap_with_spin_orbit_eV": 1.13, "dimensions_of_bonding": 0, "is_polar": false, "nearest_neighbours_Å": {"Nb–Cl": 2.33, "Nb–Br": 2.47, "Nb–I": 2.65}, "neighbours": {"Nb": "1 Cl at 2.33 Å, 1 Br at 2.47 Å and 4 I at 2.65 to 2.96 Å [NbClBrI₄ octahedron, uneven bonds, angles 81 to 102°]", "I1": "1 Nb at 2.66 Å", "I2": "2 Nb at 2.93 and 2.96 Å (99° apart)", "I3": "1 Nb at 2.65 Å", "Br": "1 Nb at 2.47 Å", "Cl": "1 Nb at 2.33 Å"}, "lowest_mixture_of_other_formulas": [{"formula": "NbI5", "space_group": "P-1", "share_of_atoms": 0.6, "formation_energy_eV_per_atom": -0.526, "structure_is_from": "the Materials Project"}, {"formula": "NbBr5", "space_group": "Pnma", "share_of_atoms": 0.2, "formation_energy_eV_per_atom": -1.008, "structure_is_from": "the Materials Project"}, {"formula": "NbCl5", "space_group": "C2/m", "share_of_atoms": 0.2, "formation_energy_eV_per_atom": -1.579, "structure_is_from": "the Materials Project"}], "energy_above_that_mixture_meV_per_atom": 7}, "notes_on_the_results": {"notes": ["DFT reaches this structure both by itself and after a learned potential has taken the relaxation's first steps. No distortion of lower symmetry was looked for, except any that an order of spins or orbitals brings, so the crystal may be unstable against one.", "Through its 4 I, 1 Br and 1 Cl, Nb shares an edge with 1 Nb.", "The strongest bonds, judged by their lengths, form separate Nb₂I₆Br₂Cl₂ groups, and the shortest contact between those is Br–Br at 3.54 Å.", "No moments survive from a start with parallel spins.", "The band gap is indirect, from a point near k = (0.17, −0.07, 0.02) to the zone-boundary point k = (0, 0.5, 0). The least direct gap lies at a point near k = (0.12, 0.05, 0.14). Here k is in the reciprocal axes of the conventional cell.", "In our tests on crystals of molecules, so narrow a gap in r²SCAN+rVV10 was typically 25 to 40% narrower than HSE06's."]}, "run_times": {"relaxation_and_ground_state": ["The learned potential PET-MAD, first guess at the structure, which DFT may not use (12 atoms): 11 s on 4 vCPUs (Intel Xeon).", "r²SCAN+rVV10 single point, 2 runs (12 atoms, 24 k-points, spin-polarised): 5 to 11 s each on 16 vCPUs.", "r²SCAN+rVV10 single point (12 atoms, 18 k-points): 13 s on 4 vCPUs (Intel Xeon).", "r²SCAN+rVV10 relaxation, 4 runs (12 atoms): from 13 s (18 k-points, 5 steps) to 16 s (100 k-points, 2 steps) on 16 vCPUs (Intel Xeon), summing to 61 s.", "r²SCAN+rVV10 single point with band energies, 3 runs (12 atoms, 24 k-points): from 9 s (bands at 30 k-points) to 26 s (bands at 104 k-points) on 16 vCPUs (Intel Xeon), summing to 50 s.", "r²SCAN+rVV10+SOC single point with band energies, 2 runs (12 atoms, 18 k-points): 15 s (bands at 15 k-points) and 28 s (with a search for the band edges over many further k-points) on 16 vCPUs (Intel Xeon).", "Together these used 47 vCPU-minutes."]}}